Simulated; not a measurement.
{"formula": "V5MnRu2", "space_group": "I4/mmm", "property": "magnetic ground state among collinear orders", "method": {"name": "r²SCAN", "program": "dft", "known_error": "On metals of V to Ni other than oxides and halides in our tests, it told rightly whether a magnet has a net moment or is an antiferromagnet in 82 of 96, made strong magnets' net moments 14% too large on average, and gave moments to 13 of 22 that have no magnetic order. Its competing phases and elements may have used any of our builds. Put on one zero, their energies agreed within 0.13 meV per atom in nine of ten, but about one magnetic run in fifty ended in another state."}, "notes": ["The moments are spins alone, and a site's is that within a sphere whose radius is about 0.4 of its atom's shortest bond.", "A label such as V1 counts that element's sites, in the structure's order.", "The polarisation is averaged over about 0.1 eV, and is negative since it favours the spin of the negative moments.", "Moments that are too large can reverse the polarisation's sign, as they do in iron.", "In our tests r²SCAN made most magnetic metals' net moments too large, a few by over half. A weak moment can be several times too large, and even a large one may not be real."], "caution": "Some of these results are doubtful; see the notes after them.", "structure": {"cell": {"a": 4.177, "c": 11.885}, "sites": [["V", "2a", 0, 0, 0], ["V", "8g", 0, 0.5, 0.1213], ["Mn", "2b", 0, 0, 0.5], ["Ru", "4e", 0, 0, 0.2509]], "relaxed_in": "r²SCAN", "starting_structure": "a calculated one from the Alexandria database"}, "values": {"magnetic_order": "ferrimagnetic", "kind_of_order_is_decided_in_this_method": true, "net_moment_μB_per_formula_unit": 0.04, "magnetisation_T": 0.004, "site_moments_μB": {"V1": 0.81, "V2": -0.65, "Mn": 1.56, "Ru": 0.27}, "spin_polarisation_at_fermi_level_percent": -54, "list_of_orders": [{"order": "the ground state's order (spins opposed in all of the V1–V2 pairs at 2.54 Å)", "energy_meV_per_magnetic_atom": 0}, {"order": "no moments", "energy_meV_per_magnetic_atom": 7.7}]}, "ground_state": {"method": "r²SCAN", "program": "dft", "energy_above_hull_meV_per_atom": 35}, "notes_on_the_results": {"notes": ["By their coarse meshes of k-points, the list's energies can be several meV off.", "Spins are opposed in all of the Mn–V2 pairs at 2.54 Å and in all of the V1–V2 pairs at 2.54 Å.", "This is the lowest state found from 32 collinear starts. The list's distances and energies, per V or Mn atom, are from rougher runs with fewer k-points, on the structure relaxed from parallel spins. Some spins of a parallel start turned over by themselves, so there is no relaxed parallel state to compare with."]}}